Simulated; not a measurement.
{"formula": "CsNa2Bi", "space_group": "Pmmn", "property": "orbital make-up of the electronic states", "method": {"name": "r²SCAN+rVV10, with Löwdin's projections of the states", "program": "our DFT code", "known_error": "In our tests on 61 crystals, our DFT code and VASP agreed within 0.05 eV on a centre and 1 point on a share nine times in ten, but another choice of orbitals often changes a share by 10 to 60% of itself, and typically moves a centre by 0.1 eV, or by 0.3 for an early metal's d and 0.7 for a metal's p."}, "notes": ["Our DFT code projects the states on free atoms' orbitals, made orthogonal by Löwdin's method, and our own script averages over energy, so counts and shares are approximate.", "A shell's centre is the mean energy of the middle 80% of its filled states, over all its element's atoms, and its marks are the means around their 10% and 90% points. Its count includes its share of the bonds, so a formally empty shell has one too.", "Energies are from the valence-band top, and states are counted down to −17 eV. A shell may have gaps between its marks, so its centre is a mean and needn't be a level. Weight in a distant band can pull a mark far out, and the centre too.", "The shares of the highest filled and the lowest empty state are means over any states that are degenerate with them. Those within 0.3 eV can differ, since a flatter band nearby can outweigh that state.", "The empty d shell of Cs isn't projected on, so the other atoms' shares take in part of that weight.", "These states are calculated without spin–orbit coupling, which would split Bi 6p and Cs 5p, and could mix or swap the make-up of the band edges.", "The remaining notes are on the crystal's structure and ground state.", "The ground state's two gaps alone don't show whether spin–orbit coupling has inverted the bands.", "Without spin–orbit coupling, the gap in r²SCAN+rVV10 of a compound of Pb, Bi or Po can be far wider than the real one, as it is in PbTe and Bi₂Te₃.", "With spin–orbit coupling a gap in r²SCAN+rVV10 is usually too narrow, unless the bands are inverted, so it needn't be nearer the real one than the gap without."], "caution": "Some of these results are doubtful; see the notes after them.", "structure": {"origin_choice": 2, "cell": {"a": 5.469, "b": 7.731, "c": 7.537}, "sites": [["Cs", "2a", 0.25, 0.25, 0.0962], ["Na", "4e", 0.25, 0.0384, 0.61], ["Bi", "2b", 0.25, 0.75, 0.3033]], "relaxed_in": "r²SCAN+rVV10", "starting_structure": "a calculated one from the Alexandria database"}, "values": {"filled_shells": {"Cs 5p": {"electrons_per_atom": 6.0, "centre_eV": -9.66, "lower_mark_eV": -9.9, "upper_mark_eV": -9.3}, "Bi 6s": {"electrons_per_atom": 1.8, "centre_eV": -9.3, "lower_mark_eV": -9.9, "upper_mark_eV": -9.1}, "Bi 6p": {"electrons_per_atom": 4.7, "centre_eV": -0.68, "lower_mark_eV": -1.5, "upper_mark_eV": -0.2}}, "shares_within_0.3_eV_of_the_valence_band_top_percent": {"Bi 6p": 93, "the rest": 7}, "shares_within_0.3_eV_of_the_conduction_band_bottom_percent": {"Bi 6s": 17, "Bi 6p": 14, "the rest": 69}, "shares_of_the_highest_filled_state_percent": {"Bi 6p": 97, "the rest": 3}, "shares_of_the_lowest_empty_state_percent": {"Bi 6s": 20, "Bi 6p": 2, "the rest": 78}}, "ground_state": {"method": "r²SCAN+rVV10", "program": "our DFT code", "energy_above_hull_meV_per_atom": 3, "magnetic_order": "none"}, "notes_on_the_results": {"notes": ["The highest energy at which Cs 5p holds most of the states is −9.51 eV, and the next band begins 0.05 eV above that.", "At the conduction-band bottom the band is so light that few k-points lie near it, so the shares within 0.3 eV of it may be off by 10 points.", "The rest of the states lies in shells that aren't named, such as most elements' outer s, or in no orbital, as between the atoms. At the conduction-band bottom it is so large that the named shells are a poor description. Most metals' empty p shells aren't projected on, so their neighbours' counts and shares take in part of that weight."]}, "run_times": {"this_property": ["Our DFT code, r²SCAN+rVV10 single point with density of states (8 atoms, 96 k-points, 560-point k-mesh for the density of states): 28 s on 16 vCPUs (Intel Xeon)."]}}